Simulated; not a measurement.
{"film": "Mo", "face": "Mo(111)", "precursor": "MoO2(acac)2", "co_reactants": ["HCOOH"], "abbreviations": {"Hacac": "acetylacetone (enol), C5H8O2", "acac": "acetylacetonate, C5H7O2"}, "about": "A calculated cycle of thermal atomic layer deposition (ALD), in growth on one face of the film itself, so it says nothing of nucleation on another material. Its values are calculated, and use a measurement only where they say so. The precursor and the process may never have been tried, and volatility wasn't calculated. * marks an adsorbed species, (g) a gas and (s) a solid. Formulas show which atoms are joined, and no multiple bonds.", "caveat": "In rev-vdW-DF2's tests of this slab with Cl, CO and an adatom, a finer k-mesh than the energies' moved an energy of adsorption by up to 0.03 eV (1.5%), a wider cell (where the site was the same) by 0.010 eV (0.6%), and more held layers by 0.06 eV (3.7%), where the percentages are of those energies' mean size.", "series": ["Thermal ALD on Mo(111) with HCOOH, in which the metal's precursor changes", "Thermal ALD on Mo(111) from MoO2(acac)2, in which the co-reactant changes", "Thermal ALD from MoO2(acac)2 and HCOOH, in which the film or its face changes"], "conditions": "MoO2(acac)2 at 10 Pa for 2 s, then HCOOH at 100 Pa for 10 s, each followed by 5 s in vacuum.", "method": {"slab": "The slab was cut from the crystal at rev-vdW-DF2's lattice (a = 3.149 Å), and is 9.7 Å thick, with its lowest 50% of atoms held. In rev-vdW-DF2 its surface energy is 8% above that of the lowest face that was tried, (110).", "dft": "Plane-wave PAW DFT in our DFT code. Each adsorbed fragment and each step was calculated alone on a slab about 11 to 14 Å wide. Learned potentials proposed poses and paths, and rev-vdW-DF2 gave the structures and the adsorbates' harmonic vibrations. r²SCAN+rVV10, optB88-vdW and RPBE are single points on those. optB88-vdW is close kin to rev-vdW-DF2, so their agreement shows little. RPBE has no dispersion, and can leave a molecule unbound on those structures, which acts as a false barrier to its landing, so its kinetics means little for bulky precursors.", "network": "The steps were listed by rule: the loss of each ligand, the scissions of small fragments, chosen transfers of H and of ligands, and the ways to volatile products. A step outside that list may be faster. A metal complex or silane that any of our cycles doses is taken only in the pose in which it lands, even where a step makes it on the face. Some have a form that is lower by 0.2 to about 2 eV, so such a step can be far too slow. A larger ligand breaks down only by the one or two routes that a rough search with the learned potential PET-MAD found easiest, and takes H in one order. That choice matters: for one Ru precursor, adding other cycles' carbon fragments cut the growth 7 to 600 times, and the precursor's own deposition thousands of times.", "rates": "Harmonic transition-state theory, on the adsorbates' own modes less a saddle's lowest, with those under 50 cm⁻¹ raised to that, and ideal gases with their full entropy. There's no tunnelling, and equivalent paths count once. Diffusion and a molecule's landing in its adsorbed state are assumed to have no barrier. An atom joins or leaves a solid, with no barrier, as a bare adatom. On a flat face a lone one usually lies well above the solid, so the last ligand may leave more easily at a real step or island. A metal atom can also do so with one of the face's O, as at a kink, and in a further run with one halogen. Either can give etching, which may or may not be real. Where DFT's layers of a compound film's own elements, or of Al or Zn, gather into islands, atoms also pass straight between those and the solids, which can speed etching as well as growth, though a step's values are a lone adatom's. Other atoms first have to leave theirs.", "simulation": "Our own mean-field rate equations, with 15 sites a nm² and nothing fitted to measurements, ran from the clean face for up to 100 cycles. Residues can go on building up for thousands, so even a growth that isn't marked as still changing may later fall, or stop. By-products never return, one with a metal, Si or B but no C or H leaves no faster than its vapour pressure in that functional allows (where it isn't also a reactant, and the calculated solids and 100 Pa of O2 can make it up; RPBE's is often many powers of ten above the others', and can give false etching), and the face keeps its structure. In a cycle, residues stay on top and block the face, and a solid that their chemical potentials favour is only noted. The precursor was also run by itself, on the steps that all its cycles on this face share, and once more with its metal's carbides, nitrides, oxides and phosphides free to grow and one atomic layer of the film within reach. Any carbon of its own can also become graphite, with no barrier, in a third such run, and in no other. In those three its own O, and its N except on a nitride, are crowded as its other fragments are. No other solid has a surface of its own, so the model can miss the growth of an oxide that ends a real window. The cycles ended sooner only where they repeated exactly, or were very slow to integrate. Any others are marked as still changing if their deposit varied by over 5% plus 0.005 atoms a nm² in the last 30, unless they swing. A swing's mean can depend on the time steps. Bare foreign adatoms that are under 1e-20 a site name no solid, unless the face also holds islands of them, or bare carbon chains.", "crowding": "A fragment's binding weakens as in DFT's layers of it, or of one with the same two or more atoms other than H, and steeply beyond the densest, which a small cell can make too sharp for a large ligand. Any other, and NH3, is raised by the layer's spreading pressure times its van der Waals footprint, and if it's volatile by at most its binding. Any attraction in DFT's layers is left out, unless single atoms gather into islands. A gas with a calculated vapour pressure counts as volatile above 1e-4 Pa, a sharp switch that can itself start or stop the growth. Only this cycle's own layers lend their curves, so another cycle on this face may crowd the same fragment differently. A molecule that may lie on top of the layer takes almost no room, so one that evaporates slowly can pile up past a layer. A metal complex's saddle is raised as its reactants are, and any other by the mean of its two sides. There are no hydrogen bonds between unlike species, so NH3 and H2O are hindered too much. In 5678 of our rev-vdW-DF2 calculations of a fragment or a saddle in a layer of another, made after this rule was chosen, the mean rise was 0.52 eV, and 0.80 eV by this rule, whose mean error was 0.50 eV (77% of the rises' mean size). 40% of those layers were of O, CO, Cl or F, and 75% on pure metals. A full layer can jam, since a step's products need their whole size in it, which can give a false lack of growth. Growth can be very sensitive to those sizes: making one residue 7% smaller cut one cycle's a hundredfold, and giving fragments that differ only in H their own sizes, in place of one, moved some onsets by over 200 K, in several functionals alike. The model also assumes that H crowds only H, that bare metal atoms crowd only each other, that a co-reactant's own O, N, halogen, Si, B, Al or Zn species crowd only each other (but for O beside a halide or oxide precursor), and that all the rest crowd each other. In DFT's layers those groups do crowd each other. The assumption stands in for a real layer's defects and for reactions on top of it, so the groups' amounts can add up to more than a real face holds. One further run has a single group. Where a layer was calculated in two cells, and its lone fragment binds more strongly in the wider one than in the narrower, that gain is left out, as is any smaller repulsion. MoO and MoOH take MoO2's curve, scaled by their footprints."}, "checks_against_measurements": ["This model missed our pass mark against published processes (70% of each outcome right, and temperatures within 50 K, better than guessing their median and 75% in order). So did an earlier version, whose cases guided its changes. It ran at its own doses, on flat faces, and is fitted to no case, but wasn't built blind to any. Growth counted, self-limited or not, at any temperature that the paper tried, unless one foreign solid stayed favoured. The figures are rev-vdW-DF2's. Its new cases are too few for a pass. Of 6 processes that grew the metal, it grew it in 3, but all of those are just old cases with one more dose. In 6 that grew an oxide or a nitride, it grew no metal, but nothing else either. For 7 precursors, its temperatures of decomposition were a mean 219 K from the published ones (42% of the absolute temperature; +162 K with its sign), or 120 K (23%; +40 K) if their carbon can become graphite, against 85 K for guessing their median. Many of the published ones are only upper bounds, and one is disputed. On the old cases, which are no test of the changes, it grew the metal in 19 of the 24 that did (RPBE in 4, and rev-vdW-DF2 in 2 if every adsorbate crowds every other), and wrongly in 3 of the 11 that didn't. It was off by 78 K (16%; +58 K) in 18 lowest reported temperatures of growth, against 47 K for guessing, and by 267 K (50%; +255 K) in 8 of decomposition, or 126 K (24%; +37 K) with graphite, against 86 K. Temperatures outside 50 to 650 °C count as those ends, and without graphite 9 of the 15 precursors didn't decompose below 650 °C. Most of the processes that grew the metal burn the ligands of Ru, Rh or Ir, and none confirms the model's growth from a chloride, or of a silicide or an aluminide.", "The model also missed our pass mark on published processes for Co, Cu, Ni, Pt, W and four nitrides, with no silicide or aluminide among them. They were listed beforehand, but the model was then changed after runs on closely related cycles, and a few weren't calculated. In rev-vdW-DF2 it grew the metal in 13 of 15 that did (7 if every adsorbate crowds every other, and 4 in RPBE), though two of those were only a Cu precursor's own decomposition. The count stayed at 13 until more of nitrogen's steps were added, which made it 14, but that came after these results had been seen, so the gain is no test. It grew the metal in just 2 of 12 more that had been set aside as poorer tests. It grew a conducting nitride in 2 of 10 that did, and only from 450 °C. Of 28 that gave an oxide, another nitride or nothing, it wrongly grew the conductor in 11 (4 with that crowding), and nothing in 14. With O₂ or O₃ as the only co-reactant, all 12 processes of Co, Cu, Ni and W really gave oxides, but it gave the metal in 7. It was off by a mean 122 K (23% of the absolute temperature; +89 K with its sign) in 11 lowest reported temperatures of growth, most of all on the nitrides, against 79 K for guessing their median. In 11 temperatures of decomposition, many only bounds and none on Cu or Ni, it was off by 264 K (51%; +264 K), or 135 K (26%; +84 K) with graphite, against 66 K. Those figures count as 650 °C the 2 that didn't grow below that, and the 7 that didn't decompose (1 with graphite).", "Against the tabulated enthalpies of 26 whole reactions of 12 precursors (halides, carbonyls and RuO₄), for each molecule of precursor, the mean absolute error was 1.57 eV (47% of the mean size) in rev-vdW-DF2, 1.59 (47%) in r²SCAN+rVV10, 1.94 (57%) in optB88-vdW and 1.76 (52%) in RPBE. Every one was too far uphill in every method, so the methods' spread doesn't show this error. VASP repeated three of them in all but RPBE, and was a further 0.05 to 0.36 eV uphill (2% to 13% of the error). In rev-vdW-DF2, 93 differences between them of over 0.3 eV (5.1 on average) were 15% off, and 95% had the right sign. So rev-vdW-DF2 missed our pass mark (0.5 eV and 15%). For 3 that burn two precursors' ligands, the mean absolute error was 5.53 eV (8.9% of the mean size) in rev-vdW-DF2, 4.46 (7.1%) in r²SCAN+rVV10, 5.67 (9.1%) in optB88-vdW and 4.88 (7.8%) in RPBE. So rev-vdW-DF2 missed our pass mark (the same).", "Against 15 barriers of small molecules on Ru, Rh, Ir and NiAl, derived from measurements (three are those of functionals that match molecular beams, one of them RPBE), the mean absolute error was 0.41 eV (46% of the mean size) in rev-vdW-DF2, 0.50 (55%) in r²SCAN+rVV10, 0.35 (39%) in optB88-vdW and 0.16 (18%) in RPBE. On average rev-vdW-DF2 put the 7 from the gas 0.56 eV (77%) too low, the 5 splittings on the surface 0.29 eV (31%) too low and the 3 recombinations 0.28 eV (22%) too high. In rev-vdW-DF2, 29 differences between them of over 0.2 eV (0.87 on average) were 58% off, and 86% had the right sign. So rev-vdW-DF2 missed our pass mark (0.2 eV and 25%, with differences under 50% off and 85% right in sign). RPBE met it. Trends between faces are barely tested. No measured case had a halogen, a precursor or a large ligand, or was on Mo or a silicide.", "Against 9 binding energies of H, O and small molecules on Ru, Rh and Ir, derived from measurements, the mean absolute error was 0.33 eV (29% of the mean size) in rev-vdW-DF2, 0.49 (43%) in r²SCAN+rVV10, 0.33 (29%) in optB88-vdW and 0.29 (25%) in RPBE. In rev-vdW-DF2, all of them were too strong. RPBE's error is mostly that of NH₃ and two alkanes, which it binds too weakly or not at all. In rev-vdW-DF2, 7 differences between them of over 0.2 eV (0.61 on average) were 25% off, and 100% had the right sign. So rev-vdW-DF2 missed our pass mark (0.2 eV and 25%, with differences under 50% off and 85% right in sign). Trends between faces are barely tested. No measured case had a halogen, a precursor or a large ligand, or was on Mo or a compound."], "this_network": {"fragments": 86, "steps": {"with a saddle": 160, "with no saddle on their lowest proposed path": 3, "with an estimated top": 6, "dropped, since a fragment of theirs falls apart by itself": 1, "left out for want of a value": 1}, "layers": 14, "left_out": ["Mo(acac)2* + O* → Mo(CH3C(O)CHC(CH2)O)(acac)* + OH*"]}, "how_steps_are_given": "Each functional's list is the reaction energy and the barrier (electronic, in eV), and log10 of the rate constant per second at 200, 300 and 400 °C. All are for the bare face, and count from reactants that lie apart, so crowding changes them. A rate is the constant times each reactant's coverage, and a landing's is for one site at its dose's pressure. The bonds and the prefactor are rev-vdW-DF2's, and the prefactor goes with the electronic barrier at 300 °C. The lists of fastest steps rank only scissions, chosen transfers and desorption, and not additions or most other reverse steps, which may be faster.", "cycle": {"simulation": "rev-vdW-DF2's at 400 °C", "outcome": "no growth of Mo, with solid MoO2 favoured", "route": "A closed route for one unit of film, which doesn't run at any useful rate. It's pieced together from the commonest steps in any of that simulation's cycles, with a preference for taking up a co-reactant and for ordinary by-products.", "net": {"reaction": "MoO2(acac)2(g) + 3 HCOOH(g) → Mo(s) + 2 CH2CCHC(CH2)OH(g) + 3 CO2(g) + 4 H2O(g)", "electronic energy, and free energy at 200, 300 and 400 °C with each gas at 1 bar, in eV": {"rev-vdW-DF2": [5.29, 1.41, 0.67, -0.08], "r²SCAN+rVV10": [5.68, 1.81, 1.06, 0.31], "optB88-vdW": [5.59, 1.72, 0.97, 0.22], "RPBE": [4.01, 0.13, -0.62, -1.37]}, "agreement": "The functionals disagree on the sign at 300 °C, where they differ by up to 1.68 eV, or 202% of its mean size.", "by_other_methods": {"about": "Enthalpy at 298 K, partly from measurement. The gases and the solid's free atoms are in each method, in Gaussians, with rev-vdW-DF2's vibrations. The atoms condense by their elements' measured enthalpies of sublimation (CRC Handbook, 2000), and a compound forms from its elements in rev-vdW-DF2. It has no spin–orbit coupling, whose lowering of a heavy atom would put deposition further downhill. No rate or simulation uses it. Against the tabulated enthalpies of 12 reductions of gaseous halides and oxides by H₂, the mean absolute error was 0.46 eV (20% of the mean size) in ωB97M-V, 0.55 (23%) in ωB97M(2) and 0.35 (15%) in CCSD(T). So ωB97M-V missed our pass mark (0.5 eV and 15%). On the 26 reactions by which the slabs' methods were checked, the mean absolute error was 0.72 eV (21% of the mean size) in ωB97M-V, 0.85 (25%) in ωB97M(2) and 0.32 (9.4%) in CCSD(T). On the 3 that burn ligands, the mean absolute error was 1.68 eV (2.7% of the mean size) in ωB97M-V, 1.68 (2.7%) in ωB97M(2) and 0.32 (2.1%) in CCSD(T) (on the 1 that gave a value). No scored case had Rh or Ir.", "enthalpy_at_25_°C_eV": {"CCSD(T)": 3.58, "ωB97M-V": 3.32, "ωB97M(2)": 4.27}}}, "doses": [{"dose": "MoO2(acac)2", "sum": "Mo(s) + MoO2(acac)2(g) → 2 MoO2* + 2 CH2CCHC(CH2)OH(g) + 2 H*", "steps": [{"step": "MoO2(acac)2(g) → MoO2(acac)2*", "rev-vdW-DF2": [-6.98, 0.0, 3.7, 3.6, 3.6], "r²SCAN+rVV10": [-7.83, 0.0, 3.7, 3.6, 3.6], "optB88-vdW": [-6.87, 0.0, 3.7, 3.6, 3.6], "RPBE": [-3.45, 0.0, 3.7, 3.6, 3.6]}, {"step": "MoO2(acac)2* → MoO2(acac)* + acac*", "note": "Its lowest proposed path had no saddle. Any further barrier is the height of a pose on that path over the lowest one.", "rev-vdW-DF2": [-1.28, 0.2, 10.1, 10.6, 11.0], "r²SCAN+rVV10": [-1.36, 0.17, 10.3, 10.8, 11.1], "optB88-vdW": [-1.16, 0.17, 10.4, 10.9, 11.2], "RPBE": [-0.98, 0.15, 10.6, 11.0, 11.3], "log10_prefactor": 12.3}, {"step": "MoO2(acac)* → MoO2* + acac*", "note": "Its lowest proposed path only rose, with no saddle, so the barrier is a lower bound for that path.", "rev-vdW-DF2": [-0.58, 0.55, 7.5, 8.5, 9.2], "r²SCAN+rVV10": [-0.59, 0.65, 6.5, 7.6, 8.5], "optB88-vdW": [-0.58, 0.5, 8.1, 9.0, 9.6], "RPBE": [-0.68, 0.45, 8.6, 9.4, 10.0], "log10_prefactor": 13.4}, {"step": "acac* → CH3C(O)CHC(CH2)O* + H*", "times": "2", "rev-vdW-DF2": [-0.37, 0.37, 10.1, 10.5, 10.8], "r²SCAN+rVV10": [-0.5, 0.35, 10.2, 10.6, 10.9], "optB88-vdW": [-0.38, 0.43, 9.4, 10.0, 10.3], "RPBE": [-0.26, 0.55, 8.1, 8.9, 9.4], "bonds_at_the_saddle": "C–H 1.55 Å", "log10_prefactor": 13.7}, {"step": "CH3C(O)CHC(CH2)O* → CH2C(O)CHC(CH2)O* + H*", "times": "2", "rev-vdW-DF2": [-0.37, 0.24, 11.1, 11.3, 11.5], "r²SCAN+rVV10": [-0.45, 0.22, 11.2, 11.4, 11.6], "optB88-vdW": [-0.3, 0.31, 10.3, 10.7, 10.9], "RPBE": [-0.35, 0.35, 9.9, 10.4, 10.7], "bonds_at_the_saddle": "C–H 1.51 Å", "log10_prefactor": 13.4}, {"step": "CH2C(O)CHC(CH2)O* → CH2CCHC(CH2)O* + O*", "times": "2", "rev-vdW-DF2": [-0.87, 0.75, 5.4, 6.8, 7.8], "r²SCAN+rVV10": [-0.9, 0.88, 4.1, 5.6, 6.8], "optB88-vdW": [-0.89, 0.75, 5.5, 6.9, 7.8], "RPBE": [-0.63, 0.7, 6.0, 7.3, 8.2], "bonds_at_the_saddle": "C–O 1.91 Å", "log10_prefactor": 13.4}, {"step": "CH2CCHC(CH2)O* + H* → CH2CCHC(CH2)OH*", "times": "2", "rev-vdW-DF2": [1.28, 1.44, -1.9, 0.7, 2.5], "r²SCAN+rVV10": [1.38, 1.55, -3.1, -0.3, 1.7], "optB88-vdW": [1.35, 1.54, -3.0, -0.2, 1.8], "RPBE": [1.3, 1.49, -2.5, 0.2, 2.1], "bonds_at_the_saddle": "O–H 1.25 Å", "log10_prefactor": 13.3}, {"step": "CH2CCHC(CH2)OH* → CH2CCHC(CH2)OH(g)", "times": "2", "rev-vdW-DF2": [3.93, 3.93, -22.5, -15.1, -10.0], "r²SCAN+rVV10": [4.4, 4.4, -27.6, -19.3, -13.5], "optB88-vdW": [3.79, 3.79, -21.0, -13.9, -8.9], "RPBE": [2.21, 2.21, -4.2, -0.1, 2.9], "log10_prefactor": 19.4}, {"step": "Mo(s) + O* → MoO*, as at a kink, with no saddle by assumption", "reaction_energy_eV": {"rev-vdW-DF2": 0.01, "r²SCAN+rVV10": 0.02, "optB88-vdW": -0.01, "RPBE": -0.3}}, {"step": "MoO* + O* → MoO2*", "rev-vdW-DF2": [-0.47, 0.66, 5.8, 7.1, 7.9], "r²SCAN+rVV10": [-0.54, 0.71, 5.3, 6.6, 7.6], "optB88-vdW": [-0.49, 0.63, 6.2, 7.3, 8.2], "RPBE": [-0.42, 0.51, 7.4, 8.3, 9.0], "bonds_at_the_saddle": "Mo–O 2.90 Å", "log10_prefactor": 12.9}]}, {"dose": "HCOOH", "sum": "2 MoO2* + 3 HCOOH(g) + 2 H* → 2 Mo(s) + 3 CO2(g) + 4 H2O(g)", "steps": [{"step": "HCOOH(g) → HCOOH*", "times": "3", "rev-vdW-DF2": [-1.72, 0.0, 5.1, 5.0, 5.0], "r²SCAN+rVV10": [-1.97, 0.0, 5.1, 5.0, 5.0], "optB88-vdW": [-1.77, 0.0, 5.1, 5.0, 5.0], "RPBE": [-0.9, 0.0, 5.1, 5.0, 5.0]}, {"step": "MoO2* → MoO* + O*", "times": "2", "rev-vdW-DF2": [0.47, 1.13, 1.3, 3.4, 4.8], "r²SCAN+rVV10": [0.54, 1.25, 0.0, 2.3, 3.9], "optB88-vdW": [0.49, 1.12, 1.4, 3.5, 4.9], "RPBE": [0.42, 0.93, 3.4, 5.1, 6.3], "bonds_at_the_saddle": "Mo–O 2.90 Å", "log10_prefactor": 13.3}, {"step": "MoO* → Mo(s) + O*, as at a kink, with no saddle by assumption", "times": "2", "reaction_energy_eV": {"rev-vdW-DF2": -0.01, "r²SCAN+rVV10": -0.02, "optB88-vdW": 0.01, "RPBE": 0.3}}, {"step": "HCOOH* + O* → HCOO* + OH*", "times": "3", "rev-vdW-DF2": [-0.44, 0.01, 13.0, 12.9, 12.8], "r²SCAN+rVV10": [-0.55, 0.03, 12.8, 12.7, 12.6], "optB88-vdW": [-0.5, 0.02, 12.9, 12.8, 12.7], "RPBE": [-0.68, 0.0, 13.0, 13.1, 13.1], "bonds_at_the_saddle": "O–H 1.13 Å, H–O 1.36 Å", "log10_prefactor": 13.0}, {"step": "HCOO* → CO2* + H*", "times": "3", "note": "Its top isn't a converged saddle, but is held where a learned potential's was.", "rev-vdW-DF2": [-0.33, 0.38, 8.9, 9.5, 9.9], "r²SCAN+rVV10": [-0.36, 0.49, 7.8, 8.6, 9.1], "optB88-vdW": [-0.29, 0.43, 8.4, 9.1, 9.5], "RPBE": [-0.36, 0.42, 8.5, 9.2, 9.6], "log10_prefactor": 12.9}, {"step": "CO2* → CO2(g)", "times": "3", "rev-vdW-DF2": [2.0, 2.0, -4.9, -1.3, 1.3], "r²SCAN+rVV10": [2.23, 2.23, -7.4, -3.3, -0.4], "optB88-vdW": [2.03, 2.03, -5.2, -1.5, 1.1], "RPBE": [1.29, 1.29, 2.6, 5.0, 6.6], "log10_prefactor": 16.4}, {"step": "2 OH* → H2O* + O*", "times": "4", "rev-vdW-DF2": [0.44, 0.44, 8.8, 9.7, 10.4], "r²SCAN+rVV10": [0.56, 0.56, 7.6, 8.7, 9.5], "optB88-vdW": [0.51, 0.51, 8.1, 9.1, 9.9], "RPBE": [0.54, 0.54, 7.8, 8.9, 9.7], "bonds_at_the_saddle": "O–H 1.13 Å, H–O 1.32 Å", "log10_prefactor": 13.6}, {"step": "H2O* → H2O(g)", "times": "4", "rev-vdW-DF2": [0.77, 0.77, 7.4, 8.6, 9.5], "r²SCAN+rVV10": [0.89, 0.89, 6.1, 7.6, 8.6], "optB88-vdW": [0.77, 0.77, 7.4, 8.7, 9.5], "RPBE": [0.41, 0.41, 11.2, 11.8, 12.2], "log10_prefactor": 15.4}, {"step": "H* + O* → OH*", "times": "5", "rev-vdW-DF2": [0.62, 1.49, -1.9, 0.8, 2.7], "r²SCAN+rVV10": [0.64, 1.62, -3.3, -0.3, 1.7], "optB88-vdW": [0.6, 1.54, -2.4, 0.4, 2.3], "RPBE": [0.4, 1.41, -1.1, 1.5, 3.3], "bonds_at_the_saddle": "O–H 1.35 Å", "log10_prefactor": 13.9}]}]}, "competing_reactions": {"fastest_steps_of_each_reactant_and_ligand": {"MoO2(acac)2*": [{"step": "MoO2(acac)2* → MoO2(CH3C(O)CHC(CH2)O)(acac)* + H*", "rev-vdW-DF2": [-1.27, 0.3, 10.7, 11.1, 11.4], "r²SCAN+rVV10": [-1.42, 0.31, 10.6, 11.0, 11.3], "optB88-vdW": [-1.08, 0.34, 10.3, 10.8, 11.1], "RPBE": [-0.53, 0.34, 10.4, 10.8, 11.1], "bonds_at_the_saddle": "C–H 1.55 Å", "log10_prefactor": 13.8}, {"step": "MoO2(acac)2* → MoO2(acac)* + acac*", "values": "as above"}, {"step": "MoO2(acac)2* → MoO(acac)2* + O*", "note": "Its top isn't a converged saddle, but is held where a learned potential's was.", "rev-vdW-DF2": [-0.91, 0.5, 7.4, 8.4, 9.2], "r²SCAN+rVV10": [-0.94, 0.49, 7.4, 8.4, 9.2], "optB88-vdW": [-0.79, 0.5, 7.4, 8.4, 9.1], "RPBE": [-0.48, 0.51, 7.2, 8.3, 9.0], "log10_prefactor": 12.8}, {"step": "MoO2(acac)2* → MoO2(acac)2(g)", "rev-vdW-DF2": [6.98, 6.98, -52.7, -39.5, -30.3], "r²SCAN+rVV10": [7.83, 7.83, -61.8, -47.0, -36.7], "optB88-vdW": [6.87, 6.87, -51.6, -38.6, -29.5], "RPBE": [3.45, 3.45, -15.1, -8.5, -3.9], "log10_prefactor": 21.8}], "HCOOH*": [{"step": "HCOOH* + O* → HCOO* + OH*", "values": "as above"}, {"step": "HCOOH* → HCO* + OH*", "rev-vdW-DF2": [-0.77, 0.11, 12.4, 12.5, 12.6], "r²SCAN+rVV10": [-0.86, 0.14, 12.1, 12.3, 12.4], "optB88-vdW": [-0.74, 0.08, 12.7, 12.8, 12.9], "RPBE": [-0.73, 0.08, 12.7, 12.8, 12.9], "bonds_at_the_saddle": "C–O 1.86 Å", "log10_prefactor": 13.5}, {"step": "HCOOH* → COOH* + H*", "rev-vdW-DF2": [-0.33, 0.38, 9.8, 10.3, 10.7], "r²SCAN+rVV10": [-0.42, 0.37, 9.9, 10.4, 10.7], "optB88-vdW": [-0.3, 0.45, 9.0, 9.7, 10.2], "RPBE": [-0.36, 0.4, 9.5, 10.1, 10.5], "bonds_at_the_saddle": "C–H 1.31 Å", "log10_prefactor": 13.6}, {"step": "HCOOH* → HCOOH(g)", "rev-vdW-DF2": [1.72, 1.72, -1.0, 2.1, 4.3], "r²SCAN+rVV10": [1.97, 1.97, -3.7, -0.1, 2.4], "optB88-vdW": [1.77, 1.77, -1.5, 1.7, 3.9], "RPBE": [0.9, 0.9, 7.7, 9.3, 10.4], "log10_prefactor": 17.3}], "acac*": [{"step": "acac* → CH3C(O)CHC(CH2)O* + H*", "values": "as above"}, {"step": "acac* + O* → CH3C(O)CHC(CH2)O* + OH*", "rev-vdW-DF2": [0.25, 0.78, 5.5, 6.7, 7.5], "r²SCAN+rVV10": [0.14, 0.81, 5.3, 6.5, 7.4], "optB88-vdW": [0.22, 0.84, 4.9, 6.2, 7.1], "RPBE": [0.14, 0.84, 4.9, 6.2, 7.1], "bonds_at_the_saddle": "C–H 1.47 Å, H–O 1.31 Å", "log10_prefactor": 13.6}, {"step": "acac* + HCOOH* → Hacac* + HCOO*", "rev-vdW-DF2": [0.03, 0.77, 5.1, 6.4, 7.2], "r²SCAN+rVV10": [-0.01, 0.78, 5.0, 6.3, 7.2], "optB88-vdW": [0.0, 0.75, 5.3, 6.6, 7.4], "RPBE": [-0.01, 0.93, 3.4, 4.9, 6.0], "bonds_at_the_saddle": "O–H 1.16 Å, O–H 1.30 Å", "log10_prefactor": 13.1}]}, "the_precursor_alone": {"about": "One dose and purge of the precursor on the clean face at 400 °C, in rev-vdW-DF2's simulation.", "gases_given_off_less_taken_up_per_nm2": {"H2(g)": 18, "CO(g)": 15, "MoO2(acac)2(g)": -2.6}, "left_on_each_nm2": {"C2*": 5.2, "Mo*": 0.97, "O*": 0.32, "CC(C)O*": 0.28, "MoO2*": 0.051}, "one_of_its_routes": "MoO2(acac)2(g) → Mo(s) + 6 CO(g) + 7 H2(g) + 2 C2*", "steps": [{"step": "MoO2(acac)2(g) → MoO2(acac)2*", "values": "as above"}, {"step": "MoO2(acac)2* → MoO2(acac)* + acac*", "values": "as above"}, {"step": "MoO2(acac)* → MoO2* + acac*", "values": "as above"}, {"step": "acac* → CH3C(O)CHC(CH2)O* + H*", "times": "2", "values": "as above"}, {"step": "CH3C(O)CHC(CH2)O* → CH2C(O)CHC(CH2)O* + H*", "times": "2", "values": "as above"}, {"step": "CH2C(O)CHC(CH2)O* → CH2C(O)CHC(CH)O* + H*", "times": "2", "rev-vdW-DF2": [0.02, 0.93, 4.6, 6.1, 7.1], "r²SCAN+rVV10": [0.0, 1.04, 3.5, 5.1, 6.3], "optB88-vdW": [0.04, 1.01, 3.8, 5.4, 6.5], "RPBE": [0.04, 0.99, 3.9, 5.5, 6.7], "bonds_at_the_saddle": "C–H 1.63 Å", "log10_prefactor": 14.3}, {"step": "CH2C(O)CHC(CH)O* → CH2C(O)CHC(C)O* + H*", "times": "2", "rev-vdW-DF2": [-0.79, 0.28, 11.2, 11.5, 11.7], "r²SCAN+rVV10": [-0.91, 0.26, 11.4, 11.6, 11.8], "optB88-vdW": [-0.64, 0.46, 9.3, 9.9, 10.3], "RPBE": [-0.56, 0.54, 8.3, 9.1, 9.7], "bonds_at_the_saddle": "C–H 1.49 Å", "log10_prefactor": 13.9}, {"step": "CH2C(O)CHC(C)O* → CHC(O)CHC(C)O* + H*", "times": "2", "rev-vdW-DF2": [0.12, 1.17, 2.6, 4.5, 5.9], "r²SCAN+rVV10": [0.09, 1.28, 1.4, 3.5, 5.0], "optB88-vdW": [0.12, 1.17, 2.6, 4.5, 5.9], "RPBE": [0.16, 1.23, 2.0, 4.0, 5.4], "bonds_at_the_saddle": "C–H 1.85 Å", "log10_prefactor": 14.8}, {"step": "CHC(O)CHC(C)O* → CC(O)CHC(C)O* + H*", "times": "2", "rev-vdW-DF2": [0.1, 0.91, 5.3, 6.7, 7.7], "r²SCAN+rVV10": [0.07, 0.96, 4.8, 6.3, 7.4], "optB88-vdW": [0.19, 1.04, 3.9, 5.6, 6.8], "RPBE": [0.29, 1.05, 3.7, 5.4, 6.6], "bonds_at_the_saddle": "C–H 1.41 Å", "log10_prefactor": 14.7}, {"step": "CC(O)CHC(C)O* → CC(O)CHCO* + C*", "times": "2", "rev-vdW-DF2": [-0.14, 0.93, 4.2, 5.8, 7.0], "r²SCAN+rVV10": [-0.16, 0.97, 3.8, 5.5, 6.7], "optB88-vdW": [-0.19, 1.03, 3.1, 5.0, 6.3], "RPBE": [-0.33, 0.82, 5.4, 6.8, 7.8], "bonds_at_the_saddle": "C–C 2.05 Å", "log10_prefactor": 14.0}, {"step": "CC(O)CHCO* → CHC(C)O* + CO*", "times": "2", "rev-vdW-DF2": [-0.12, 0.75, 5.5, 6.8, 7.8], "r²SCAN+rVV10": [-0.16, 0.75, 5.5, 6.8, 7.8], "optB88-vdW": [-0.04, 0.83, 4.7, 6.2, 7.2], "RPBE": [-0.1, 0.8, 5.0, 6.4, 7.4], "bonds_at_the_saddle": "C–C 1.81 Å", "log10_prefactor": 13.5}, {"step": "CHC(C)O* → CC(C)O* + H*", "times": "2", "rev-vdW-DF2": [0.38, 1.23, 1.1, 3.2, 4.6], "r²SCAN+rVV10": [0.3, 1.25, 0.8, 3.0, 4.5], "optB88-vdW": [0.39, 1.27, 0.6, 2.8, 4.3], "RPBE": [0.46, 1.36, -0.3, 2.0, 3.7], "bonds_at_the_saddle": "C–H 1.60 Å", "log10_prefactor": 13.9}, {"step": "MoO2* → MoO* + O*", "values": "as above"}, {"step": "MoO* → Mo(s) + O*, as at a kink, with no saddle by assumption", "values": "as above"}, {"step": "2 H* → H2*", "times": "7", "rev-vdW-DF2": [0.9, 1.0, 2.9, 4.7, 6.0], "r²SCAN+rVV10": [1.05, 1.12, 1.6, 3.7, 5.1], "optB88-vdW": [0.91, 1.03, 2.6, 4.5, 5.8], "RPBE": [0.9, 1.0, 2.9, 4.7, 6.0], "bonds_at_the_saddle": "H–H 1.21 Å", "log10_prefactor": 13.5}, {"step": "H2* → H2(g)", "times": "7", "rev-vdW-DF2": [0.22, 0.22, 12.4, 12.7, 12.9], "r²SCAN+rVV10": [0.3, 0.3, 11.6, 12.0, 12.3], "optB88-vdW": [0.19, 0.19, 12.8, 13.0, 13.1], "RPBE": [0.03, 0.03, 13.0, 13.1, 13.1], "log10_prefactor": 14.7}, {"step": "CC(C)O* + O* → CC(O)CO*", "times": "2", "rev-vdW-DF2": [0.86, 1.67, -5.0, -1.9, 0.3], "r²SCAN+rVV10": [0.88, 1.79, -6.3, -2.9, -0.6], "optB88-vdW": [0.85, 1.66, -4.8, -1.8, 0.4], "RPBE": [0.7, 1.54, -3.6, -0.8, 1.3], "bonds_at_the_saddle": "C–O 1.91 Å", "log10_prefactor": 12.8}, {"step": "CC(O)CO* → CCO* + CO*", "times": "2", "rev-vdW-DF2": [-0.69, 0.6, 7.4, 8.5, 9.3], "r²SCAN+rVV10": [-0.59, 0.63, 7.2, 8.3, 9.1], "optB88-vdW": [-0.62, 0.63, 7.1, 8.2, 9.0], "RPBE": [-0.91, 0.51, 8.4, 9.3, 9.9], "bonds_at_the_saddle": "C–C 1.88 Å", "log10_prefactor": 13.8}, {"step": "CCO* → C2* + O*", "times": "2", "rev-vdW-DF2": [-1.1, 0.66, 6.5, 7.6, 8.5], "r²SCAN+rVV10": [-1.18, 0.64, 6.6, 7.8, 8.6], "optB88-vdW": [-1.12, 0.63, 6.7, 7.9, 8.7], "RPBE": [-0.87, 0.75, 5.5, 6.8, 7.8], "bonds_at_the_saddle": "C–O 1.70 Å", "log10_prefactor": 13.4}, {"step": "C* + O* → CO*", "times": "2", "rev-vdW-DF2": [0.9, 1.55, -2.9, -0.1, 1.9], "r²SCAN+rVV10": [0.99, 1.65, -4.0, -1.0, 1.2], "optB88-vdW": [0.9, 1.55, -3.0, -0.1, 1.9], "RPBE": [0.62, 1.44, -1.8, 0.8, 2.7], "bonds_at_the_saddle": "C–O 1.76 Å", "log10_prefactor": 13.5}, {"step": "CO* → CO(g)", "times": "6", "rev-vdW-DF2": [2.03, 2.03, -5.0, -1.3, 1.3], "r²SCAN+rVV10": [2.18, 2.18, -6.6, -2.6, 0.1], "optB88-vdW": [1.92, 1.92, -3.8, -0.3, 2.1], "RPBE": [1.42, 1.42, 1.5, 4.0, 5.8], "log10_prefactor": 16.6}]}, "by_thermodynamics": {"about": "Each reactant's most favourable overall reaction by itself or with the film, whatever its rate, among the calculated solids and this network's gases, by rev-vdW-DF2's free energy at 300 °C.", "MoO2(acac)2": {"reaction": "22 Mo(s) + MoO2(acac)2(g) → 10 Mo2C(s) + 3 MoO2(s) + 7 H2(g)", "electronic energy, and free energy at 200, 300 and 400 °C with each gas at 1 bar, in eV": {"rev-vdW-DF2": [-9.83, -14.19, -14.71, -15.26], "r²SCAN+rVV10": [-9.15, -13.51, -14.02, -14.58], "optB88-vdW": [-9.86, -14.22, -14.74, -15.29], "RPBE": [-4.79, -9.15, -9.66, -10.22]}, "agreement": "The functionals agree on the sign at 300 °C, where they differ by up to 5.08 eV, or 38% of its mean size."}, "HCOOH": {"reaction": "3 Mo(s) + HCOOH(g) → Mo2C(s) + MoO2(s) + H2(g)", "electronic energy, and free energy at 200, 300 and 400 °C with each gas at 1 bar, in eV": {"rev-vdW-DF2": [-2.92, -2.76, -2.68, -2.61], "r²SCAN+rVV10": [-3.05, -2.89, -2.81, -2.74], "optB88-vdW": [-3.18, -3.03, -2.95, -2.87], "RPBE": [-1.71, -1.56, -1.48, -1.4]}, "agreement": "The functionals agree on the sign at 300 °C, where they differ by up to 1.47 eV, or 59% of its mean size."}}, "decomposition_in_the_gas": {"method": "Single points in Gaussian bases in our DFT code, on PBE0-D3(BJ) structures, for the single steps that a search with the learned potential OrbMol-v2 found likeliest. Saddles have transition-state theory's rates, and bonds that break without one a ceiling, from rejoining at every collision. The rates are for 10 Pa of the vapour in 100 Pa of N2, and are forward ones alone, so less is lost where the products rejoin. Surfaces, chains and routes of several steps aren't counted, and can be far faster. Against 5 measured rates of silanes' and aluminium alkyls' eliminations at high pressure, the rates were off by a mean factor of 18.1 in ωB97M-V, 19.8 in PBE0-D3(BJ) and 86.0 in r²SCAN-D4. As free-energy barriers, in ωB97M-V, 8 differences between them of over 0.2 eV (0.68 on average) were 29% off, and 100% had the right sign. So ωB97M-V missed our pass mark (tenfold, with differences under 50% off and 85% right in sign). No transition metal's rate was checked, nor the slowing at low pressure. These rates aren't in the simulation.", "MoO2(acac)2": {"fastest_at_400_°C": "MoO2(acac)2 → MoO2(CH3C(O)CHC(CH2)O) + Hacac", "log10 of the calculated channels' forward rate per second at 200, 300 and 400 °C": {"ωB97M-V": [-7.6, -4.1, -1.4], "PBE0-D3(BJ)": [-6.2, -2.9, -0.6], "r²SCAN-D4": [-5.9, -2.7, -0.4], "ωB97M(2)": [-8.1, -4.5, -2.0], "CCSD(T)": [-8.0, -4.4, -1.9]}}, "HCOOH": {"fastest_at_400_°C": "HCOOH → H2O + CO", "log10 of the calculated channels' forward rate per second at 200, 300 and 400 °C": {"ωB97M-V": [-18.4, -13.1, -9.4], "PBE0-D3(BJ)": [-18.0, -12.8, -9.1], "r²SCAN-D4": [-16.7, -11.7, -8.2], "ωB97M(2)": [-18.3, -13.0, -9.3], "CCSD(T)": [-18.4, -13.1, -9.3]}}}}, "simulated_growth": {"about": "Simulated every 25 °C. Growth is the metal's atoms a nm² in the last cycle, and counts from 0.15. It's unlimited, as in chemical vapour deposition, if it's over 30 or if a dose of the precursor by itself still deposits over a quarter as much after 200 to 1,900 s of it, on the shared steps, which lack any traps or routes that this cycle's add. That deposit may then still be changing, by tenfold or more. What one reactant deposits otherwise is named at about that share, and etching is a net loss of the metal. Such rates assume an endless supply of gas. Self-limited growth needn't be saturated, since the cycle may clear the residues that stop a reactant by itself. A window is where growth is self-limited, the metal's share of the deposit is within 9 at.% of the film's, the precursor doesn't go on depositing with its residues, and no foreign solid is named. One is named only if it's favoured at the end of every dose (in unlimited growth, of the precursor's), among the elements and the incomplete set of compounds, nearly all binary, that were calculated. The face also has to hold over one atom a nm² of each of its foreign elements, even if only in whole ligands, so a solid may be favoured within a window too. Of several, the one that gains most for each of its atoms is named, though another may be more stable. Where the cycles swing, and no solid passes that test in all of them, one that passes it in over half of them is named. All four functionals put every checked deposition from a halide, a carbonyl or RuO4 too far uphill, by about half of its enthalpy's mean size, so a lack of growth, or etching, may be false even where they agree.", "doubt": "As the precursor lands, a ligand already lets go of much of its hold on the metal, so its binding includes that, and its first barriers aren't those of the whole molecule. Whether a search finds such a form is partly chance, and can make similar precursors' binding differ by over 2 eV. The precursor's carbon has no sink in the model's main runs, so any that stays shuts the face, and limits the growth by assumption. A lack of deposition by the precursor alone, or a window's upper end, is therefore no sign that it's stable. In the other limit, if its carbon can also become graphite with no barrier, which may be too easy, the precursor alone first goes on depositing at 475 °C in rev-vdW-DF2. Only bare C atoms and chains become graphite, so any other fragments can jam the face, and delay that by over 100 K. MoO3 leaves as fast as its vapour pressure in the model allows at 625 to 650 °C in rev-vdW-DF2. That rate is an upper bound, and the pressure can be several powers of ten off, so any etching, onset or end of growth there is unsure. At 175 to 250 °C in rev-vdW-DF2; 225 to 250 °C in r²SCAN+rVV10 the cycles don't settle, but swing, and their mean is given. Such swings need the model's uniform layer, and may not be real. In rev-vdW-DF2 at 275 to 650 °C the cycles leave over 1.5 units of adsorbed oxide on each nm². Its crowding is from DFT's layers, which from 5 or 6 units a nm² are two storeys of linked oxide, so a real face may go on oxidising. Those curves are unsure among O*, and any oxyhalides keep their footprints. Whether rev-vdW-DF2 has a window rests on which adsorbates are assumed to crowd each other.", "rev-vdW-DF2": {"outcomes": {"50 °C": "no growth of Mo, with solid MoC favoured", "75 to 150 °C": "no growth of Mo, with solid C favoured", "175 to 200 °C": "no growth of Mo, with solid MoC favoured", "225 to 275 °C": "no growth of Mo, with solid C favoured", "300 to 625 °C": "no growth of Mo, with solid MoO2 favoured", "650 °C": "etching, with solid MoO2 favoured"}, "°C": [100, 150, 200, 250, 300, 350, 400], "Mo in a cycle": [0, 0, 0, 0, 0.017, -0.01, 0], "Mo from the precursor alone, with no sink for its carbon": [0, 0, 0, 0, 0.014, 0, 0], "Mo from the precursor alone, if its residues can form solids, and its carbon graphite, with no barrier": [0.02, 0, 0, 0.011, 0, 0, 0], "still_changing_in_the_last_cycle": "275, 350 to 375 and 500 °C", "where_the_layer_swings_from_cycle_to_cycle_so_that_the_last_ones'_mean_is_given": "175 to 250 °C", "C left in broken ligands by its first dose": [14, 12, 11, 8.5, 7.8, 8.1, 11], "at_400_°C_where_the_cycles_give_no_growth": {"left_on_each_nm2": {"MoO2*": 7.6, "O*": 3.6, "Mo*": 0.97, "MoO3*": 0.22}}}, "r²SCAN+rVV10": {"outcomes": {"50 to 100 °C": "no growth of Mo, with solid MoC favoured", "125 to 200 °C": "no growth of Mo, with solid C favoured", "225 °C": "no growth of Mo, with solid MoC favoured", "250 to 325 °C": "no growth of Mo, with solid C favoured", "350 to 650 °C": "no growth of Mo, with solid MoO2 favoured"}, "°C": [100, 150, 200, 250, 300, 350, 400], "Mo in a cycle": [0, 0, 0, 0, 0, 0, 0], "Mo from the precursor alone, with no sink for its carbon": [0, 0, 0, -0.0057, 0.011, 0, 0], "Mo from the precursor alone, if its residues can form solids, and its carbon graphite, with no barrier": [0, 0.017, 0, 0, 0.025, 0, 0], "still_changing_in_the_last_cycle": "125 and 200 °C", "where_the_layer_swings_from_cycle_to_cycle_so_that_the_last_ones'_mean_is_given": "225 to 250, 300 and 350 °C", "C left in broken ligands by its first dose": [9.1, 14, 13, 11, 8.8, 8.2, 8.8], "at_400_°C_where_the_cycles_give_no_growth": {"left_on_each_nm2": {"MoO2*": 7.8, "O*": 4.7, "Mo*": 0.56, "MoO3*": 0.078}, "most_limiting_step": "The face is still slowly filling with O, of which the doses remove less than they bring."}}, "optB88-vdW": {"outcomes": {"50 to 75 °C": "no growth of Mo, with solid MoC favoured", "100 to 275 °C": "no growth of Mo, with solid C favoured", "300 to 650 °C": "no growth of Mo, with solid MoO2 favoured"}, "°C": [100, 150, 200, 250, 300, 350, 400], "Mo in a cycle": [0, 0, -0.019, 0.0074, 0.032, 0, 0], "Mo from the precursor alone, with no sink for its carbon": [0.011, 0, 0, 0.012, 0, 0, 0], "Mo from the precursor alone, if its residues can form solids, and its carbon graphite, with no barrier": [0.022, 0.015, 0, 0.081, 0.63, 2.9, 1.7], "still_changing_in_the_last_cycle": "325 °C", "C left in broken ligands by its first dose": [14, 13, 11, 8.2, 7.8, 9.1, 12], "at_400_°C_where_the_cycles_give_no_growth": {"left_on_each_nm2": {"MoO2*": 8.0, "O*": 4.9, "Mo*": 1.2}, "most_limiting_step": "The face is still slowly filling with O, of which the doses remove less than they bring."}}, "RPBE": {"outcomes": {"50 to 225 °C": "no growth of Mo, with solid C favoured", "250 to 500 °C": "no growth of Mo", "525 to 650 °C": "etching"}, "°C": [100, 150, 200, 250, 300, 350, 400], "Mo in a cycle": [0, 0, -0.0056, 0, 0, 0, -0.0057], "Mo from the precursor alone, with no sink for its carbon": [0, 0, 0, 0, 0.023, 0, 0], "Mo from the precursor alone, if its residues can form solids, and its carbon graphite, with no barrier": [0, 0, 0, 0, 0.021, 0.55, 1.6], "C left in broken ligands by its first dose": [7.0, 6.8, 7.6, 6.9, 6.7, 6.5, 7.3], "at_400_°C_where_the_cycles_give_no_growth": {"left_on_each_nm2": {"MoO2*": 2.5, "O*": 2.5, "Mo*": 1.9, "MoO3*": 1.0}}}, "rev-vdW-DF2, if every adsorbate crowds every other": {"50 to 150 °C": "no growth of Mo, with solid MoC favoured", "175 to 275 °C": "no growth of Mo, with solid C favoured", "300 to 325 °C": "no growth of Mo, with solid MoC favoured", "350 to 375 °C": "self-limited growth, with solid MoC favoured", "400 to 450 °C": "self-limited growth", "475 to 650 °C": "no growth of Mo, with solid MoO2 favoured"}}, "one_simulated_cycle": {"about": "Cycle 100 of rev-vdW-DF2's simulation at 400 °C, on each nm². Only the largest amounts are given.", "doses": [{"dose": "MoO2(acac)2", "gases_given_off_less_taken_up": {}, "left_after_its_purge": {"MoO2*": 7.6, "O*": 3.6, "Mo*": 0.97, "MoO3*": 0.22}}, {"dose": "HCOOH", "gases_given_off_less_taken_up": {"HCOOH(g)": -0.48, "H2(g)": 0.48, "CO2(g)": 0.47, "CO(g)": 0.0093}, "left_after_its_purge": {"MoO2*": 7.6, "O*": 3.6, "Mo*": 0.97, "MoO3*": 0.22}}], "atoms_still_piling_up_in_each_cycle": {"O": 0.0093}}, "simulated_window_up_to_400_°C": {"rev-vdW-DF2": "none", "r²SCAN+rVV10": "none", "optB88-vdW": "none", "RPBE": "none", "agreement": "No functional has one.", "rev-vdW-DF2, if every adsorbate crowds every other": "400 °C", "rev-vdW-DF2, if the steps whose tops weren't found have no barrier": "none"}}